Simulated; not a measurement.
{"formula": "Ca4Ga2Si5", "space_group": "P2/m", "property": "optical response and colour of a metal", "method": {"name": "r²SCAN", "program": "dft", "known_error": "In our tests on 21 metals, its reflectance near 633 nm missed the measured one by 4 percentage points in the median, but by 19 to 28 in copper, TiN and AuAl₂, and in an earlier test by 38 in VN."}, "notes": ["The spectrum is that of independent particles, without local fields or spin–orbit coupling. The free electrons' damping isn't calculated, but taken as 0.1 eV. The transitions between bands are smeared by 0.1 eV, and their lifetimes, which would smooth peaks and dips, are left out.", "A reflectance is a flat surface's at normal incidence, and the colour is that of its mirror reflection in daylight. They and ε are means over polarisations. The film is free-standing and has that mean ε, and the sunlight is AM1.5G. The sphere is far smaller than the wavelength, and a value for a range is a mean over photon energy. The dip is the lowest clear local minimum from 390 to 750 nm, and its place is only rough.", "The lowest plasmon is taken as the first energy at which ε₁ rises through zero with an ε₂ under 2, or under 5 if that zero is sharp. The strongest peak of energy loss can lie far higher. Over 8 eV ε₁ often grazes zero, so the plasmon can be many eV wide, and another zero could have counted. Its energy hasn't been tested against measurement."], "values": {"unscreened_plasma_energy_of_free_electrons_eV": 3.5, "least_unscreened_plasma_energy_over_polarisations_eV": 3.26, "polarisation_of_plasmon_and_onset": "in the direction in which the crystal conducts best", "lowest_plasmon_eV": 13.44, "interband_onset_eV": null, "reflectance_percent": {"450 nm": 49, "550 nm": 49, "633 nm": 44, "650 nm": 44}, "permittivity_at_633_nm": {"ε1": 3.1, "ε2": 16}, "dip_in_reflectance": {"wavelength_nm": 740, "reflectance_percent": 41}, "interband_ε2": {"0.5 eV": 40, "0.75 eV": 32, "1 eV": 28, "1.25 eV": 21, "1.5 eV": 15, "2 eV": 15, "3 eV": 10, "5 eV": 7.9}, "colour_CIELAB": {"L*": 75, "a*": -5, "b*": -1, "C*": 5}, "sunlight_absorbed_by_an_opaque_piece_percent": 49, "daylight_through_a_10_nm_film_percent": 26, "width_of_hyperbolic_range_eV": 0.0, "absorption_of_a_small_sphere_in_water_um2_per_um3": {"400 to 700 nm": 14, "700 to 1350 nm": 8.3}, "mean_interband_ε2_from_800_to_2500_nm": 26}, "structure": {"cell": {"a": 6.908, "b": 4.44, "c": 7.849, "beta": 92.68}, "sites": [["Ca", "2m", 0.2306, 0, 0.3615], ["Ca", "2m", 0.2649, 0, 0.8685], ["Ga", "2n", 0.4198, 0.5, 0.6293], ["Si", "1b", 0, 0.5, 0], ["Si", "2n", 0.0747, 0.5, 0.6451], ["Si", "2n", 0.3882, 0.5, 0.1089]], "relaxed_in": "r²SCAN", "starting_structure": "a calculated one from the Alexandria database"}, "ground_state": {"method": "r²SCAN", "program": "dft", "energy_above_hull_meV_per_atom": 98, "magnetic_order": "none"}, "notes_on_the_results": {"notes": ["The free electrons' plasma energy is 3.50 eV (3.9 at 26° from c, 3.3 along b and 3.3 at 23° from a). The plasmon is given for light polarised in the direction in which the crystal conducts best. With the transitions between bands, the lowest plasmon lies at 13.44 eV, where that polarisation's ε₁ rises through zero and ε₂, with the free electrons' part, is 0.19.", "For light polarised in the direction in which the crystal conducts best, the ε₂ of the transitions between bands is already over 1 at 0.3 eV, the lowest energy that is looked at, so no onset is given. A clear window, in which it stays under 1 just above the plasmon, is looked for only where the plasmon lies under 5 eV.", "At 633 nm, by axis, ε is −4.4 + 24i at 34° from c, 6.6 + 3.6i along b and 7.2 + 20i at 32° from a. Depending on the polarisation, the reflectance runs from 23 to 60%, a contrast of 37 points.", "Between 0.5 and 5 eV, a small sphere of it in water absorbs with its most prominent peak at 1.21 eV, where its cross-section for each volume is 11 μm² per μm³ and ε is −2.0 + 4.8i for the polarisation that absorbs most. By 5 eV that cross-section has risen further, to 72. The sphere's plasmon needs ε₁ near −3.5 and a small ε₂.", "From 0.61 eV to 5.14 eV, ε₁ is negative for one polarisation and positive for another. But to count as hyperbolic it has to be larger in size than ε₂ in both, and no such range is 0.05 eV wide. Within that stretch it comes nearest at 4.14 eV, where ε is −6.6 + 9.8i at 29° from c and 6.1 + 9.2i along b."]}, "run_times": {"this_property": ["r²SCAN single point with independent-particle optics (11 atoms, 280 k-points, 140-point k-mesh for the optics, 133 bands, k·p interpolation between the k-points): 33 s on 16 vCPUs (AMD EPYC)."]}}